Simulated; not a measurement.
{"formula": "MnNbO3F", "space_group": "P2_1/m", "property": "relaxed structure and formation energy", "method": {"name": "r²SCAN+U (U = 1.7 eV on Mn)", "program": "dft", "known_error": "On oxides and halides with a U in our tests, it missed measured formation enthalpies by 0.03 eV per atom and volumes by 1% on average. Its competing phases and elements may have used any of our builds. Put on one zero, their energies agreed within 0.13 meV per atom in nine of ten, but about one magnetic run in fifty ended in another state."}, "notes": ["The hull is built from a list of measured and predicted phases of these elements, in the same method. Most of those were relaxed by a learned potential and then loosely by DFT, which in a few left the potential's cell as it was.", "The energies of the metals with a U, and of O₂, F₂ and Cl₂, each have a shift that is fitted to measured formation enthalpies.", "In our tests on fluorides of Cr and Co, the method favoured the metal's higher valence by about 0.2 eV per metal atom, which bears on the energy above the hull.", "A label such as O1 counts that element's sites, in the structure's order.", "The formation energy is relative to Mn's fitted energy, bcc Nb, O₂'s fitted energy and F₂'s fitted energy.", "Our list of phases has no other structure of this formula, so none was compared.", "Its gap is called direct or indirect in the zone of the magnetic cell, which is twice as large as the crystal's primitive cell and folds its bands.", "In our tests on oxides of divalent Mn or Ni, the gap in r²SCAN with a U was mostly too narrow, by up to 1.8 eV.", "r²SCAN+U can choose the wrong magnetic order, or give one to a crystal that really has none."], "structure": {"cell": {"a": 6.529, "b": 3.695, "c": 6.894, "beta": 111.55}, "sites": [["Mn", "2e", 0.1476, 0.25, 0.2027], ["Nb", "2e", 0.3303, 0.25, 0.783], ["O", "2e", 0.0947, 0.25, 0.8808], ["O", "2e", 0.1954, 0.25, 0.5087], ["O", "2e", 0.5757, 0.25, 0.14], ["F", "2e", 0.6493, 0.25, 0.7556]], "relaxed_in": "r²SCAN+U (U = 1.7 eV on Mn)", "before_relaxation": {"source": "a calculated one from the Open Quantum Materials Database", "space_group": "P-1", "cell": {"a": 3.699, "b": 6.492, "c": 6.834, "alpha": 66.53, "beta": 88.45, "gamma": 86.97}, "sites": [["Mn", "2i", 0.2251, 0.332, 0.2046], ["Nb", "2i", 0.2489, 0.182, 0.778], ["O", "2i", 0.2352, 0.4147, 0.8791], ["O", "2i", 0.2475, 0.9277, 0.143], ["O", "2i", 0.2556, 0.3318, 0.4942], ["F", "2i", 0.2646, 0.8637, 0.7356]]}}, "values": {"formation_energy_eV_per_atom": -2.849, "energy_above_hull_meV_per_atom": 35, "band_gap_eV": 2.76, "gap_is_direct": false, "least_direct_gap_eV": 2.82, "density_g_per_cm3": 4.61, "volume_Å3_per_atom": 12.89, "magnetic_order": "antiferromagnetic", "kind_of_order_is_decided_in_this_method": true, "net_moment_μB_per_formula_unit": 0.0, "dimensions_of_bonding": 3, "is_polar": false, "nearest_neighbours_Å": {"Nb–O": 1.77, "Mn–O": 2.02, "Nb–F": 2.16}, "neighbours": {"Mn": "4 O (1 at 2.02, 1 at 2.12 and 2 at 2.36 Å) and 2 F at 2.23 Å [MnO₄F₂ octahedron, uneven bonds, angles 72 to 112°]", "Nb": "5 O (4 at 1.77 to 1.96 and 1 at 2.39 Å) and 1 F at 2.16 Å [NbO₅F octahedron, uneven bonds, angles 72 to 106°]", "O1": "1 Nb at 1.89 Å and 3 Mn (1 at 2.12 and 2 at 2.36 Å)", "O2": "1 Nb at 1.77 Å and 1 Mn at 2.02 Å (Nb–O–Mn 161°)", "O3": "3 Nb (2 at 1.96 and 1 at 2.39 Å, the nearest two 141° apart)", "F": "1 Nb at 2.16 Å and 2 Mn at 2.23 Å"}, "shortest_distances_of_other_pairs_Å": {"Mn–Mn": 3.31, "Mn–Nb": 3.51, "Nb–Nb": 3.52}, "lowest_mixture_of_other_formulas": [{"formula": "MnNb2O6", "space_group": "Pbcn", "share_of_atoms": 0.75, "formation_energy_eV_per_atom": -2.861, "structure_is_from": "the Materials Project"}, {"formula": "MnF2", "space_group": "P4_2/mnm", "share_of_atoms": 0.25, "formation_energy_eV_per_atom": -2.953, "structure_is_from": "the Materials Project"}], "energy_above_that_mixture_meV_per_atom": 35}, "notes_on_the_results": {"notes": ["DFT reaches this structure both by itself and after a learned potential has taken the relaxation's first steps. No distortion of lower symmetry was looked for, except any that an order of spins or orbitals brings, so the crystal may be unstable against one.", "The crystal's relaxation began in space group P-1 with 12 atoms in the primitive cell, and ended within 0.03 Å of the higher symmetry of space group P2_1/m.", "Through its 4 O and 2 F, Mn shares edges with 4 Mn, and corners with 6 Nb. Through its 5 O and 1 F, Nb shares edges with 2 Nb, and corners with 6 Mn and 2 Nb (Nb–O–Nb 141°).", "Occupations of the d shells' natural orbitals, out of 1 for each spin, with U = 1.7 eV on Mn: Mn, majority 1.00, 0.99 × 3, 0.98 and minority 0.10, 0.05, 0.03 × 2, 0.02."]}, "run_times": {"relaxation_and_ground_state": ["The learned potential PET-OMat, first guess at the structure, which DFT may not use (12 atoms): 19 s on 4 vCPUs (AMD EPYC).", "r²SCAN+U single point, 10 runs (12 atoms, spin-polarised): from 10 s (54 k-points, light settings) to 15 s (60 k-points) on 4 vCPUs (AMD EPYC), summing to 2.1 min.", "r²SCAN+U single point, 10 runs (24 atoms, spin-polarised, light settings): from 7 s (3×3×3 k-mesh) to 11 s (36 k-points) on 16 vCPUs (AMD EPYC), summing to 87 s.", "r²SCAN+U relaxation, 8 runs (spin-polarised): from 11 s (12 atoms, 48 k-points, 7 steps) to 33 s (24 atoms, 140 k-points, 2 steps) on 16 vCPUs (AMD EPYC), summing to 2.4 min.", "r²SCAN+U single point with band energies, 3 runs (24 atoms, 140 k-points, spin-polarised): from 26 s (bands at 15 k-points) to 45 s (bands at 132 k-points) on 16 vCPUs (AMD EPYC), summing to 1.8 min.", "Together these used 1.7 vCPU-hours."]}}